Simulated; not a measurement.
{"formula": "MgScGaO4", "space_group": "Imma", "property": "point defect", "of": {"defect": "F on O's site", "site": ["O", "8h", 0, 0.007, 0.2468]}, "method": {"name": "HSE06 supercell at one k-point, with the atoms held where r²SCAN left them after a search in PBEsol, and corrected for its size", "program": "VASP 6.6.1, with our DFT code for the band gap and the permittivities, and pydefect 0.10.1 for the correction"}, "notes": ["Charges from +1 to −1 were calculated, in a supercell of 84 atoms whose images lie 10.3 Å apart. There, at one mean-value k-point, away from Γ, VASP relaxed twelve defect structures with PBEsol, and then, with r²SCAN, the best at each charge that the defect held. A relaxation stops, often at its first step in the second functional, once it is predicted to gain under 4 meV more in the first or 8 meV in the second, and that gain is counted. One that runs out of steps may have up to 50 meV left. The size correction (after Kumagai and Oba) uses a static permittivity of 11.2 to 12.2 by axis. Of two sites it is on the one that is lowest at a charge of +1, by 0.28 eV in PBEsol. Its other charges were started only there, and on another site its levels may differ.", "Only the nearest neighbours are listed, so longer bonds may be left out.", "The remaining notes are on the crystal's structure and ground state.", "The gap in r²SCAN is typically 20 to 30% too narrow, by our tests."], "caution": "Some of these results are doubtful; see the notes after them.", "values": {"host_band_gap_eV": 4.78, "stable_charges": null, "transition_levels": [{"charges": "+1/0", "above_valence_band_eV": null, "below_conduction_band_eV": null}, {"charges": "0/-1", "above_valence_band_eV": null, "below_conduction_band_eV": null}]}, "structure": {"cell": {"a": 5.943, "b": 6.068, "c": 8.454}, "sites": [["Mg", "4c", 0.25, 0.25, 0.25], ["Sc", "4a", 0, 0, 0], ["Ga", "4e", 0, 0.25, 0.6293], ["O", "8h", 0, 0.007, 0.2468], ["O", "8i", 0.2435, 0.25, 0.0031]], "relaxed_in": "r²SCAN", "starting_structure": "a calculated one from the Alexandria database"}, "ground_state": {"method": "r²SCAN", "program": "our DFT code", "energy_above_hull_meV_per_atom": 36, "magnetic_order": "none"}, "notes_on_the_results": {"notes": ["VASP then ran HSE06 on four of the defect's structures and on the perfect cell, with the atoms held. Those are the states that were stable in r²SCAN or might become so, and the hybrid hasn't tested any other charge. The valence-band top is the perfect cell's highest level, moved by r²SCAN's step from its k-point to the true top, and the gap of 4.8 eV is HSE06's by our DFT code.", "As the Fermi level rises through the gap, the defect's charge seems to go from +1 to 0, then −1. (+1/0) isn't settled: at a charge of 0, the study in r²SCAN, with self-interaction taken out, traps its electron, and the hybrid binds it less than that study does, and by under 0.6 eV if at all, on a structure from that study. Whatever that state's energy, the charges +1 and −1 cross 4.75 eV above the valence-band top and 0.03 eV below the conduction-band bottom, so the donor level is at least that deep. (0/−1) isn't settled: at a charge of 0, the study in r²SCAN, with self-interaction taken out, traps its electron, and the hybrid binds it less than that study does, and by under 0.6 eV if at all, on a structure from that study. The charge of −1 may not be stable at all, since the state at a charge of 0 may lie lower.", "Counting from the valence-band top, the study from r²SCAN's energies, in the same gap, has (+1/0) at 4.14 eV. That study's energy at a charge of 0 isn't plain r²SCAN's, whose self-interaction tends to spread a carrier. The trapped electron's energy is taken from its orbital, as calculated in the same structure without that carrier. Not all of that study's levels are settled.", "At a charge of +1, it has 1 Ga at 2.04 Å, 2 Mg at 2.23 Å and 1 Sc at 2.28 Å, where O had 1 Ga at 1.88 Å, 2 Mg at 2.09 Å and 1 Sc at 2.09 Å. At a charge of −1, it has 2 Mg at 1.90 Å and 1 Sc at 2.05 Å, where O had 1 Ga at 1.88 Å, 2 Mg at 2.09 Å and 1 Sc at 2.09 Å (of which 1 Ga is now 2.50 Å away), and lies 0.6 Å off the site.", "With self-interaction taken out, the study in r²SCAN traps an electron 0.64 eV from the conduction-band bottom, at a charge of 0. Methods can differ by half an eV or more on such a carrier, even on one structure.", "These further numbers aren't settled. A state at a charge of 0 isn't counted, since a carrier is bound less than in r²SCAN with its self-interaction taken out. If it is counted, then by HSE06's own states, at +1, 0 and −1, (+1/0) lies 0.05 eV below the conduction-band bottom, and (0/−1) lies 0.00 eV below the conduction-band bottom.", "No starting structure put a second electron into the first one's distortion, so a state with two may lie lower than any here, which would deepen its level or add one.", "HSE06 often makes so wide a gap too narrow, by a few tenths of an eV or, in the widest, by over 2 eV, so levels may lie further from one edge or both than is given, and one just inside the true gap may be missed."], "on_the_method": {"known_error": "Twenty donors' levels were 0.13 eV from measured ones on average, but the eight deeper than 0.1 eV were 0.3 off and the worst 1.2."}}, "run_times": {"this_property": ["Our DFT code, r²SCAN single point (14 atoms, 4×4×4 k-mesh): 8 s on 4 vCPUs (Intel Xeon).", "Our DFT code, HSE06 single point with band energies (14 atoms, 45 k-points, bands at 2 k-points): 18 s on 16 vCPUs (AMD EPYC).", "Our DFT code, r²SCAN single point with band energies (14 atoms, 5×5×5 k-mesh, bands at 4 k-points): 10 s on 4 vCPUs (Intel Xeon).", "Our DFT code, r²SCAN DFPT Γ-point phonons, permittivity and Born charges with their ground state (14 atoms, 4×4×4 k-mesh, further k-points of its own for the field's response): 21 s on 16 vCPUs (AMD EPYC).", "pydefect, finite-size charge corrections, 17 runs: 1 to 3 s each on 4 vCPUs (AMD EPYC), summing to 32 s.", "Its runs, timed or not, include those on the perfect crystal, and the semilocal search for the defect's structures."]}}